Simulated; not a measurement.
{"formula": "Cu2TeSe", "space_group": "R3m", "property": "Bader charges", "method": {"name": "r²SCAN, with Bader's analysis of the density", "program": "our DFT code", "known_error": "In our tests on over 100 crystals, our DFT code's and VASP's mean charges of an element differed by 0.01 e in the median, and by about 0.3 e at most, in perchlorates, where our DFT code's match a calculation with all the electrons."}, "notes": ["Sites are numbered by element in the order of the structure's list, and are given only where an element's atoms differ by 0.05 e or more.", "A Bader charge is not an oxidation state: in a salt it's usually smaller, and in an alloy it also counts how the atoms share the space.", "Our own script averages the atoms' charges, and gives any maximum of the density on a bond between two like atoms of a non-metal or metalloid to those atoms.", "Electrons between the atoms, as in an electride, count as an atom's unless the density has a maximum there.", "The values leave out spin–orbit coupling."], "caution": "The crystal's structure or ground state is in some doubt; see the notes after the results.", "structure": {"cell": {"a": 3.966, "c": 19.711}, "sites": [["Cu", "3a", 0, 0, 0], ["Cu", "3a", 0, 0, 0.4838], ["Te", "3a", 0, 0, 0.6133], ["Se", "3a", 0, 0, 0.1182]], "relaxed_in": "r²SCAN", "starting_structure": "a calculated one from the Alexandria database"}, "values": {"mean_charges_e": {"Cu": 0.35, "Te": -0.15, "Se": -0.55}, "charges_of_unlike_sites_e": {"Cu1": 0.27, "Cu2": 0.44}, "mean_basin_volumes_Å3": {"Cu": 15.2, "Te": 32.0, "Se": 27.1}}, "ground_state": {"method": "r²SCAN", "program": "our DFT code", "energy_above_hull_meV_per_atom": 30, "magnetic_order": "none"}, "notes_on_the_results": {"notes": ["The remaining notes are on the crystal's structure and ground state.", "Another structure of this formula, one from Alexandria in space group I-42d, lies 5 meV per atom below the crystal."]}, "run_times": {"this_property": ["Our DFT code, r²SCAN single point with Bader charges (4 atoms, 2,704 k-points): 40 s on 4 vCPUs (AMD EPYC)."]}}